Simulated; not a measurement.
{"molecule": "MoCl4(thf)2", "what": "How tetrachlorobis(tetrahydrofuran)molybdenum ionises, takes up an electron and breaks into ions, in the gas", "formula": "C8H16Cl4MoO2", "ligands": {"thf": "tetrahydrofuran"}, "about": "Each species is calculated as one molecule in vacuum, in its lowest form found. Molecules are chosen to fill series, and some have never been made.", "series": ["The ions of MoCl4L2 (L neutral), in the gas", "Ions by the loss of Cl from MoCl4L2 (L neutral), in the gas", "Ions by the loss of L from MoCl4L2 (L neutral), in the gas"], "method": {"program": "PySCF 2.15.1, with density fitting. Our own code converges most of its orbitals, by direct minimisation, moves the atoms, and does some of its sums in a faster order.", "structures": "Relaxed in ωB97X-D3(BJ) and def2-TZVP (def2-SVP on C and H past 12 atoms), with core potentials beyond Kr, and with diffuse s and p functions for an anion. Differences of its forces gave the harmonic vibrations. Hirshfeld's charges and spins rest on spherical, spin-restricted Hartree–Fock atoms in their ground configurations, with fractional fillings.", "search": "A neutral's shapes, conformers and spins were searched with the learned potential OrbMol-v2, and then with DFT. Each ion was relaxed in its likely spins, first in def2-SVP, from the neutral's structure, from forms that the potential proposed and, with up to 8 atoms, from stretched and bent ones. It's the lowest form that any start reached, even if its bonds changed. Other isomers weren't searched for, and may lie lower.", "energies": "Differences of single points on those structures, with all electrons and scalar relativity (X2C), in x2c-TZVPPall with diffuse s, p and d functions (on H, x2c-TZVPall with a diffuse s). Each electronic state is the lowest found in ωB97X-D3(BJ), and the other methods start from it. Open shells are unrestricted, and so is a singlet where that was found to lower it. The main method is ωB97M-V, whose VV10 term is added after convergence, and B2GP-PLYP is a double hybrid. Each species has the spin that is lowest in ωB97M-V, unless all three other functionals put another lower. PBE0, and r²SCAN more so, tend to spread a hole or an extra electron too widely, which makes such ions too stable. An anion counts only if it holds its electron, in ωB97M-V and at its own structure, since the energy of one that doesn't depends on the basis.", "shared_terms": "Every method's value includes the same spin–orbit shift, from two-component X2C with Boettger's screening, in a split-valence basis, with 30% exact and 70% non-collinear Slater exchange, whose spin part is scaled where a transition metal's spin would otherwise change. In tests that scaling itself lowered a state by up to 0.14 eV (2% of an ionisation energy), and which states had it isn't recorded. The shift can also miss much of a degenerate level's lowering, which matters most in small radicals of heavy metals. Adiabatic values and thresholds are for 0 K, with the same unscaled zero-point energies. Vertical ones have none. An affinity is positive where the anion lies below the neutral.", "neutrals_whose_search_was_refined_in_PBE0-D3(BJ)_in_dft": ["MoCl4(thf)2", "MoCl3(thf)2", "MoCl4(thf)", "THF"]}, "checks_against_measurements": ["On 24 measured vertical ionisation energies of transition metals' compounds (d⁰ and d¹⁰ halides and oxides, metallocenes and two carbonyls), ωB97M-V is off by a mean of 0.22 eV (2.3%), which passes the limit of 5% that was set beforehand, as do its trends. It had no case like this one, so this counts as unchecked.", "On 23 measured adiabatic ionisation energies of transition metals' compounds (small oxides, carbonyls, Cp compounds and three monofluorides), ωB97M-V is off by a mean of 0.22 eV (2.9%), which passes the limit of 5% that was set beforehand, as do its trends. It had no case like this one, so this counts as unchecked.", "On 36 measured adiabatic electron affinities of transition metals' compounds (mostly oxides and carbonyls, with only two halides), ωB97M-V is off by a mean of 0.20 eV (9.8%), which passes the limit of 12% that was set beforehand, as do its trends. It had no case like this one, so this counts as unchecked.", "On 14 measured vertical detachment energies (two thirds of them of metal halides' closed-shell anions), ωB97M-V is off by a mean of 0.13 eV (2.7%), but that is too few to judge. It gave no value for 1 more. Its mean signed error is -2.0%, and its largest is 0.22 eV. Its differences between related molecules are 17% off, and 5 of the 5 that are clearly not zero have the right sign. The other methods' mean errors are PBE0-D3(BJ) 11.1% on 14, r²SCAN-D4 15.0% on 14, B2GP-PLYP-D3(BJ) 5.4% on 14, CCSD(T) 1.2% on 14.", "On 16 measured thresholds of dissociative ionisation (of halomethanes, three hydrides and three carbonyls), ωB97M-V is off by a mean of 0.25 eV (2.1%), which passes the limit of 3% that was set beforehand, as do its trends. It had no case like this one, so this counts as unchecked.", "Vertical affinities and the other thresholds have no check of their own."], "check_of_the_search": "120 of these molecules, of up to 25 atoms, were drawn at random and calculated again from other starts, with twice the search. Of 63 main-group ones, 59 kept their ionisation energies and adiabatic affinity within 0.05 eV (about 0.5% of an ionisation energy), and in 1 a value changed by over 0.2 eV or only one search found the ion. Of 57 with a transition metal, 54 kept their ionisation energies and adiabatic affinity within 0.05 eV (about 0.5% of an ionisation energy), and in none a value changed by over 0.2 eV or only one search found the ion.", "check_in_a_second_code": "Psi4 1.11 repeated ωB97M-V's single points for 56 small molecules drawn at random, from its own first guess and with no search for the electronic state. Of 99 adiabatic ionisation energies and affinities, 88 agree within 0.02 eV (about 0.2% of an ionisation energy, or 1% of an affinity), and 9 differ by over 0.1 eV. In 8 of those Psi4's total energies are the higher, as they would be if it stopped in a higher state. The median difference is 0.3 meV. ", "doubts": ["Some of these results are doubtful; see the notes after them."], "ionisation": {"vertical_ionisation_energy": {"eV": {"ωB97M-V": 7.79, "PBE0-D3(BJ)": 7.42, "r²SCAN-D4": 7.04, "B2GP-PLYP-D3(BJ)": 7.25}, "agreement": "They agree on its sign, and span 0.75 eV (10% of ωB97M-V's).", "of_which_eV": {"spin–orbit": 0.01}}, "adiabatic_ionisation_energy": {"eV": {"ωB97M-V": 7.63, "PBE0-D3(BJ)": 7.29, "r²SCAN-D4": 6.99, "B2GP-PLYP-D3(BJ)": 7.15}, "agreement": "They agree on its sign, and span 0.64 eV (8% of ωB97M-V's).", "of_which_eV": {"zero-point": 0.01, "spin–orbit": 0.01}}, "the_ion's_relaxation_from_the_neutral's_structure_in_ωB97M-V_eV": -0.17, "the_orbital_that_is_emptied_in_ωB97M-V": {"percent_on": {"Mo 4d": 63, "Cl 3p": 34}, "rms_radius_Å": 1.7, "without_that_electron_it_is_a": "doublet"}}, "attachment": {"vertical_electron_affinity": {"eV": {"ωB97M-V": 2.46, "PBE0-D3(BJ)": 2.26, "r²SCAN-D4": 2.04, "B2GP-PLYP-D3(BJ)": 2.26}, "agreement": "They agree on its sign, and span 0.42 eV (17% of ωB97M-V's).", "of_which_eV": {"spin–orbit": -0.02}}, "adiabatic_electron_affinity": {"eV": {"ωB97M-V": 2.97, "PBE0-D3(BJ)": 2.7, "r²SCAN-D4": 2.52, "B2GP-PLYP-D3(BJ)": 2.69}, "agreement": "They agree on its sign, and span 0.45 eV (15% of ωB97M-V's).", "of_which_eV": {"zero-point": 0.06, "spin–orbit": -0.02}}, "anion's_vertical_detachment_energy": {"eV": {"ωB97M-V": 3.2, "PBE0-D3(BJ)": 2.96, "r²SCAN-D4": 2.72, "B2GP-PLYP-D3(BJ)": 2.97}, "agreement": "They agree on its sign, and span 0.48 eV (15% of ωB97M-V's).", "of_which_eV": {"spin–orbit": -0.02}}, "the_ion's_relaxation_from_the_neutral's_structure_in_ωB97M-V_eV": -0.45, "the_extra_electron's_orbital_in_the_relaxed_anion_in_ωB97M-V": {"percent_on": {"Mo 4d": 70, "Cl 3p": 26}, "rms_radius_Å": 1.7, "without_that_electron_it_is_a": "triplet"}}, "breaking": {"a_threshold_is": "The least energy that an electron has to bring, for two parts at rest in their lowest forms. An ion can appear later than that, since no barrier or rate of breaking is calculated, and attachment happens only at the molecule's resonances, which aren't calculated either. A negative threshold means that the step gives out energy. To break a bond into neutrals or an ion pair, an electron usually has to excite the molecule first, which can take several eV more than the energy given. Only the breaks that are listed were calculated, and another, such as one within a ligand or the loss of H2 or HX, may need less.", "breaks": [{"parts": [{"species": "MoCl3(thf)2", "name": "trichlorobis(tetrahydrofuran)molybdenum", "spins": {"MoCl3(thf)2": "quartet", "MoCl3(thf)2⁺": "triplet", "MoCl3(thf)2⁻": "quintet"}, "in_ωB97M-V_eV": {"adiabatic ionisation energy": 6.39, "adiabatic electron affinity": 1.51}}, {"species": "Cl", "name": "chlorine atom", "spins": {"Cl": "doublet", "Cl⁺": "triplet", "Cl⁻": "singlet"}, "in_ωB97M-V_eV": {"adiabatic ionisation energy": 12.99, "adiabatic electron affinity": 3.59}}], "thresholds": [{"bond dissociation energy at 0 K": "MoCl4(thf)2 → MoCl3(thf)2 + Cl", "eV": {"ωB97M-V": 2.83, "PBE0-D3(BJ)": 2.98, "r²SCAN-D4": 3.19, "B2GP-PLYP-D3(BJ)": 3.03}, "agreement": "They agree on its sign, and span 0.36 eV (13% of ωB97M-V's).", "of_which_eV": {"zero-point": -0.06, "spin–orbit": -0.02}}, {"dissociative ionisation": "e⁻ + MoCl4(thf)2 → MoCl3(thf)2⁺ + Cl + 2 e⁻", "eV": {"ωB97M-V": 9.22, "PBE0-D3(BJ)": 9.16, "r²SCAN-D4": 9.2, "B2GP-PLYP-D3(BJ)": 9.16}, "agreement": "They agree on its sign, and span 0.06 eV (1% of ωB97M-V's).", "of_which_eV": {"zero-point": -0.04, "spin–orbit": -0.02}, "dissociation_energy_of_MoCl4(thf)2⁺_into_these_in_ωB97M-V_eV": 1.58}, {"dissociative ionisation": "e⁻ + MoCl4(thf)2 → MoCl3(thf)2 + Cl⁺ + 2 e⁻", "eV": {"ωB97M-V": 15.82, "PBE0-D3(BJ)": 15.95, "r²SCAN-D4": 16.21, "B2GP-PLYP-D3(BJ)": 15.92}, "agreement": "They agree on its sign, and span 0.39 eV (2% of ωB97M-V's).", "of_which_eV": {"zero-point": -0.06, "spin–orbit": 0.0}, "dissociation_energy_of_MoCl4(thf)2⁺_into_these_in_ωB97M-V_eV": 8.18}, {"dissociative attachment": "e⁻ + MoCl4(thf)2 → MoCl3(thf)2⁻ + Cl", "eV": {"ωB97M-V": 1.32, "PBE0-D3(BJ)": 1.54, "r²SCAN-D4": 1.84, "B2GP-PLYP-D3(BJ)": 1.69}, "agreement": "They agree on its sign, and span 0.52 eV (39% of ωB97M-V's).", "of_which_eV": {"zero-point": -0.11, "spin–orbit": -0.02}, "dissociation_energy_of_MoCl4(thf)2⁻_into_these_in_ωB97M-V_eV": 4.29}, {"dissociative attachment": "e⁻ + MoCl4(thf)2 → MoCl3(thf)2 + Cl⁻", "eV": {"ωB97M-V": -0.75, "PBE0-D3(BJ)": -0.54, "r²SCAN-D4": -0.39, "B2GP-PLYP-D3(BJ)": -0.48}, "agreement": "They agree on its sign, and span 0.36 eV (48% of ωB97M-V's).", "of_which_eV": {"zero-point": -0.06, "spin–orbit": 0.02}, "dissociation_energy_of_MoCl4(thf)2⁻_into_these_in_ωB97M-V_eV": 2.21}, {"ion pair": "e⁻ + MoCl4(thf)2 → MoCl3(thf)2⁺ + Cl⁻ + e⁻", "eV": {"ωB97M-V": 5.63, "PBE0-D3(BJ)": 5.64, "r²SCAN-D4": 5.63, "B2GP-PLYP-D3(BJ)": 5.65}, "agreement": "They agree on its sign, and span 0.02 eV (0% of ωB97M-V's).", "of_which_eV": {"zero-point": -0.04, "spin–orbit": 0.02}}]}, {"parts": [{"species": "MoCl4(thf)", "name": "tetrachloro(tetrahydrofuran)molybdenum", "spins": {"MoCl4(thf)": "triplet", "MoCl4(thf)⁺": "doublet", "MoCl4(thf)⁻": "quartet"}, "in_ωB97M-V_eV": {"adiabatic ionisation energy": 8.21, "adiabatic electron affinity": 2.74}}, {"species": "THF", "name": "tetrahydrofuran", "spins": {"THF": "singlet", "THF⁺": "doublet"}, "in_ωB97M-V_eV": {"adiabatic ionisation energy": 9.22}, "notes": ["No form of THF⁻ was found that holds its electron and lies less than 1 eV above THF, in ωB97X-D3(BJ) and without zero-point energy."]}], "thresholds": [{"bond dissociation energy at 0 K": "MoCl4(thf)2 → MoCl4(thf) + THF", "eV": {"ωB97M-V": 0.79, "PBE0-D3(BJ)": 0.71, "r²SCAN-D4": 0.71, "B2GP-PLYP-D3(BJ)": 0.83}, "agreement": "They agree on its sign, and span 0.12 eV (15% of ωB97M-V's).", "of_which_eV": {"zero-point": -0.08, "spin–orbit": 0.02}}, {"dissociative ionisation": "e⁻ + MoCl4(thf)2 → MoCl4(thf)⁺ + THF + 2 e⁻", "eV": {"ωB97M-V": 9.0, "PBE0-D3(BJ)": 8.66, "r²SCAN-D4": 8.42, "B2GP-PLYP-D3(BJ)": 8.62}, "agreement": "They agree on its sign, and span 0.58 eV (6% of ωB97M-V's).", "of_which_eV": {"zero-point": -0.07, "spin–orbit": 0.01}, "dissociation_energy_of_MoCl4(thf)2⁺_into_these_in_ωB97M-V_eV": 1.36}, {"dissociative ionisation": "e⁻ + MoCl4(thf)2 → MoCl4(thf) + THF⁺ + 2 e⁻", "eV": {"ωB97M-V": 10.01, "PBE0-D3(BJ)": 9.77, "r²SCAN-D4": 9.62, "B2GP-PLYP-D3(BJ)": 10.16}, "agreement": "They agree on its sign, and span 0.54 eV (5% of ωB97M-V's).", "of_which_eV": {"zero-point": -0.17, "spin–orbit": 0.02}, "dissociation_energy_of_MoCl4(thf)2⁺_into_these_in_ωB97M-V_eV": 2.38}, {"dissociative attachment": "e⁻ + MoCl4(thf)2 → MoCl4(thf)⁻ + THF", "eV": {"ωB97M-V": -1.95, "PBE0-D3(BJ)": -1.79, "r²SCAN-D4": -1.65, "B2GP-PLYP-D3(BJ)": -1.63}, "agreement": "They agree on its sign, and span 0.32 eV (16% of ωB97M-V's).", "of_which_eV": {"zero-point": -0.11, "spin–orbit": 0.02}, "dissociation_energy_of_MoCl4(thf)2⁻_into_these_in_ωB97M-V_eV": 1.02}, {"ion pair": "e⁻ + MoCl4(thf)2 → MoCl4(thf)⁻ + THF⁺ + e⁻", "eV": {"ωB97M-V": 7.27, "PBE0-D3(BJ)": 7.27, "r²SCAN-D4": 7.27, "B2GP-PLYP-D3(BJ)": 7.69}, "agreement": "They agree on its sign, and span 0.42 eV (6% of ωB97M-V's).", "of_which_eV": {"zero-point": -0.2, "spin–orbit": 0.02}}]}], "notes": ["In ωB97M-V the lowest dissociative ionisation here is e⁻ + MoCl4(thf)2 → MoCl4(thf)⁺ + THF + 2 e⁻, at 9.00 eV. It's the lowest in the other methods too.", "In ωB97M-V the lowest dissociative attachment here is e⁻ + MoCl4(thf)2 → MoCl4(thf)⁻ + THF, at -1.95 eV. It's the lowest in the other methods too."]}, "structures": [{"species": "MoCl4(thf)2", "spin": "triplet", "⟨S²⟩_in_ωB97M-V": 2.01, "spins_relaxed": ["singlet", "triplet"], "electronic_energies_of_other_low_spins_over_this_one_eV": {"singlet": {"ωB97M-V": 0.29, "PBE0-D3(BJ)": 0.3, "r²SCAN-D4": 0.32, "B2GP-PLYP-D3(BJ)": 0.31, "note": "This is a mixture of spins (⟨S²⟩ is 0.91 in ωB97M-V), so the pure singlet's gap may differ much. It's probably about twice as large."}}, "in_ωB97X-D3(BJ)": {"parts": [{"part": "Mo", "count": 1, "Hirshfeld_charge_e": 0.59, "Hirshfeld_spin": 1.59}, {"part": "Cl", "count": 4, "distances_Å": {"Mo–Cl": 2.349}, "Hirshfeld_charge_e": -0.29, "Hirshfeld_spin": 0.08}, {"part": "thf", "count": 2, "distances_Å": {"Mo–O": 2.05}, "Hirshfeld_charge_e": 0.29, "Hirshfeld_spin": 0.03}], "angles_degrees": {"Cl–Mo–Cl": [89, 91, 180], "Cl–Mo–O": [90], "O–Mo–O": [180]}, "zero_point_energy_eV": 6.715, "atoms_Å": "Mo 0.000 0.000 0.000; Cl -2.015 1.181 -0.254; Cl -1.217 -1.869 0.727; Cl 1.214 1.871 -0.726; Cl 2.014 -1.181 0.256; C 0.724 0.761 4.208; C -0.130 1.983 3.855; C 0.003 2.059 2.344; O 0.143 0.660 1.936; C 0.398 -0.210 3.086; H 1.795 1.020 4.192; H 0.487 0.335 5.193; H -1.181 1.815 4.140; H 0.215 2.907 4.339; H -0.868 2.461 1.812; H 0.912 2.578 2.008; H -0.523 -0.786 3.256; H 1.209 -0.890 2.797; C -0.722 -0.765 -4.207; C 0.130 -1.987 -3.853; C -0.002 -2.061 -2.341; O -0.141 -0.660 -1.936; C -0.395 0.207 -3.088; H -1.793 -1.023 -4.191; H -0.484 -0.342 -5.193; H 1.181 -1.822 -4.138; H -0.216 -2.913 -4.334; H 0.868 -2.462 -1.808; H -0.912 -2.578 -2.004; H -1.205 0.889 -2.800; H 0.527 0.781 -3.258"}}, {"species": "MoCl4(thf)2⁺", "spin": "doublet", "⟨S²⟩_in_ωB97M-V": 0.75, "spins_relaxed": ["doublet", "quartet"], "starts_relaxed": {"by the learned potential": 27, "by DFT": 4}, "in_ωB97X-D3(BJ)": {"parts": [{"part": "Mo", "count": 1, "Hirshfeld_charge_e": 0.73, "Hirshfeld_spin": 0.77}, {"part": "Cl", "count": 4, "distances_Å": {"Mo–Cl": 2.276}, "Hirshfeld_charge_e": -0.14, "Hirshfeld_spin": 0.04}, {"part": "thf", "count": 2, "distances_Å": {"Mo–O": 2.029}, "Hirshfeld_charge_e": 0.4, "Hirshfeld_spin": 0.01}], "angles_degrees": {"Cl–Mo–Cl": [89, 91, 180], "Cl–Mo–O": [90], "O–Mo–O": [180]}, "zero_point_energy_eV": 6.727, "atoms_Å": "Mo 0.000 0.000 0.000; Cl -1.967 1.120 -0.244; Cl -1.164 -1.821 0.709; Cl 1.170 1.817 -0.708; Cl 1.963 -1.126 0.247; C 0.719 0.770 4.197; C -0.130 1.993 3.841; C 0.005 2.073 2.333; O 0.137 0.658 1.914; C 0.385 -0.209 3.090; H 1.792 1.018 4.182; H 0.478 0.351 5.184; H -1.182 1.837 4.126; H 0.222 2.916 4.321; H -0.864 2.480 1.801; H 0.922 2.576 1.997; H -0.548 -0.767 3.258; H 1.190 -0.900 2.810; C -0.713 -0.766 -4.200; C 0.136 -1.988 -3.842; C -0.003 -2.069 -2.335; O -0.137 -0.655 -1.916; C -0.383 0.213 -3.091; H -1.785 -1.015 -4.188; H -0.469 -0.347 -5.186; H 1.189 -1.832 -4.124; H -0.214 -2.912 -4.324; H 0.864 -2.476 -1.801; H -0.921 -2.573 -2.001; H -1.188 0.903 -2.813; H 0.550 0.771 -3.257"}}, {"species": "MoCl4(thf)2⁻", "spin": "quartet", "⟨S²⟩_in_ωB97M-V": 3.76, "spins_relaxed": ["doublet", "quartet"], "starts_relaxed": {"by the learned potential": 27, "by DFT": 4}, "in_ωB97X-D3(BJ)": {"parts": [{"part": "Mo", "count": 1, "Hirshfeld_charge_e": 0.43, "Hirshfeld_spin": 2.49}, {"part": "Cl", "count": 4, "distances_Å": {"Mo–Cl": 2.434}, "Hirshfeld_charge_e": -0.4, "Hirshfeld_spin": 0.09}, {"part": "thf", "count": 2, "distances_Å": {"Mo–O": 2.143}, "Hirshfeld_charge_e": 0.09, "Hirshfeld_spin": 0.07}], "angles_degrees": {"Cl–Mo–Cl": [90, 179], "Cl–Mo–O": [89, 90, 91], "O–Mo–O": [180]}, "zero_point_energy_eV": 6.655, "atoms_Å": "Mo 0.000 0.000 0.000; Cl -1.481 1.865 -0.502; Cl -1.925 -1.370 0.587; Cl 1.921 1.354 -0.630; Cl 1.486 -1.850 0.544; C 0.178 2.111 3.878; C 0.414 0.671 4.350; C -0.113 -0.146 3.176; O 0.149 0.684 2.025; C 0.518 2.028 2.394; H -0.880 2.390 4.013; H 0.800 2.852 4.405; H 1.492 0.487 4.491; H -0.104 0.428 5.289; H 0.393 -1.106 3.008; H -1.200 -0.318 3.226; H 1.594 2.148 2.193; H -0.046 2.712 1.746; C 0.441 -1.334 -4.192; C -1.070 -1.518 -4.009; C -1.363 -0.629 -2.805; O -0.152 -0.687 -2.024; C 0.940 -1.285 -2.752; H 0.652 -0.380 -4.703; H 0.915 -2.146 -4.766; H -1.302 -2.570 -3.773; H -1.657 -1.225 -4.893; H -2.185 -0.970 -2.161; H -1.535 0.423 -3.080; H 1.826 -0.658 -2.585; H 1.122 -2.284 -2.326"}}], "notes_on_the_results": {"doubts": ["ωB97M-V lies 0.37 eV outside the other functionals' range for the vertical ionisation energy (and over 0.3 eV for the adiabatic ionisation energy and 1 threshold), so the main value is unsure. In smaller compounds of transition metals where it did so, CCSD(T) usually lay towards the others."]}, "run_times": ["ωB97X-D3(BJ) relaxations of a neutral species, with its vibrations, and its single points in four functionals and with spin–orbit coupling, and its ions at that structure, its Hartree–Fock orbitals and its dipole in small fields, in PySCF (31 atoms): 10,202 s on 32 vCPUs (AMD EPYC).", "search over the ions' shapes, conformers and spins, with the learned potential OrbMol-v2, 4 runs (13 to 31 atoms): 40 to 386 s each on 4 vCPUs (AMD EPYC, Intel Xeon).", "ωB97X-D3(BJ) relaxations of a cation, with its vibrations, and its single points in four functionals and with spin–orbit coupling, in PySCF (31 atoms): 7,610 s on 32 vCPUs (AMD EPYC).", "ωB97X-D3(BJ) relaxations of an anion, with its vibrations, and its single points in four functionals and with spin–orbit coupling, in PySCF (31 atoms): 10,127 s on 32 vCPUs (Intel Xeon).", "ωB97X-D3(BJ) relaxations of a neutral species, with its vibrations, and its single points in four functionals and with spin–orbit coupling, and its ions at that structure, its Hartree–Fock orbitals and its dipole in small fields, in PySCF, 2 runs (18 to 30 atoms): 2,023 to 7,872 s each on 16 vCPUs (AMD EPYC).", "ωB97X-D3(BJ) relaxations of a cation, with its vibrations, and its single points in four functionals and with spin–orbit coupling, in PySCF, 2 runs (18 to 30 atoms): 1,399 to 6,819 s each on 16 vCPUs (AMD EPYC, Intel Xeon).", "ωB97X-D3(BJ) relaxations of an anion, with its vibrations, and its single points in four functionals and with spin–orbit coupling, in PySCF, 2 runs (18 to 30 atoms): 3,753 to 10,595 s each on 16 vCPUs (AMD EPYC, Intel Xeon).", "ωB97X-D3(BJ) relaxations of a neutral species, with its vibrations, and its single points in four functionals and with spin–orbit coupling, and its ions at that structure, its Hartree–Fock orbitals and its dipole in small fields, in PySCF, 2 runs (1 to 13 atoms): 20 to 278 s each on 4 vCPUs (AMD EPYC).", "ωB97X-D3(BJ) relaxations of a cation, with its vibrations, and its single points in four functionals and with spin–orbit coupling, in PySCF, 2 runs (1 to 13 atoms): 14 to 252 s each on 4 vCPUs (AMD EPYC).", "ωB97X-D3(BJ) relaxations of an anion, with its vibrations, and its single points in four functionals and with spin–orbit coupling, in PySCF (1 atoms): 13 s on 4 vCPUs (AMD EPYC).", "ωB97X-D3(BJ) relaxations of an anion, in PySCF (13 atoms): 40 s on 4 vCPUs (Intel Xeon)."]}